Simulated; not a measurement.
{"formula": "Lu2Pt", "space_group": "Pnma", "property": "relaxed structure and formation energy", "method": {"name": "r²SCAN", "program": "dft", "known_error": "On alloys and other crystals with few anions or none in our tests, it missed measured formation enthalpies by 0.05 eV per atom and volumes by 1.5% on average. Its competing phases and elements may have used any of our builds. Put on one zero, their energies agreed within 0.13 meV per atom in nine of ten, but about one magnetic run in fifty ended in another state."}, "notes": ["A learned potential took the relaxation's first steps, and DFT finished it. No distortion of lower symmetry was looked for, except any that an order of spins or orbitals brings, so the crystal may be unstable against one.", "The values with spin–orbit coupling rest on a further run, with no atom moved. All the others leave it out.", "The hull is built from a list of measured and predicted phases of these elements, in the same method. Most of those were relaxed by a learned potential and then loosely by DFT, which in a few left the potential's cell as it was.", "In our tests the cohesive energies of 22 transition metals missed by 0.4 eV per atom on average, and a compound carries its elements' errors in proportion.", "The states at the Fermi level are averaged over about 0.1 eV.", "A label such as Lu1 counts that element's sites, in the structure's order.", "The formation energy is relative to hcp Lu (ferromagnetic in r²SCAN, unlike the real metal; the moments lower that metal by about 25 meV per Lu atom) and fcc Pt.", "Our list of phases has no other structure of this formula, so none was compared."], "values": {"formation_energy_eV_per_atom": -1.053, "energy_above_hull_meV_per_atom": 0, "cohesive_energy_eV_per_atom": 5.83, "band_gap_eV": 0.0, "states_at_fermi_level_per_eV_per_atom": 0.8, "unenhanced_sommerfeld_coefficient_mJ_per_K2_per_mol_of_atoms": 1.87, "density_g_per_cm3": 13.06, "volume_Å3_per_atom": 23.11, "magnetic_order": "none", "formation_energy_with_spin_orbit_eV_per_atom": -1.052, "band_gap_with_spin_orbit_eV": 0.0, "states_at_fermi_level_with_spin_orbit_per_eV_per_atom": 0.82, "dimensions_of_bonding": 3, "is_polar": false, "nearest_neighbours_Å": {"Lu–Pt": 2.77}, "neighbours": {"Lu1": "5 Pt (1 at 2.77, 2 at 2.99 and 2 at 3.52 Å) and 10 Lu at 3.31 to 3.74 Å", "Lu2": "4 Pt (1 at 2.81, 1 at 2.86 and 2 at 2.88 Å) and 8 Lu at 3.31 to 3.62 Å", "Pt": "9 Lu (7 at 2.77 to 2.99 and 2 at 3.52 Å)"}, "lowest_mixture_of_other_formulas": [{"formula": "Lu5Pt3", "space_group": "P6_3/mcm", "share_of_atoms": 0.667, "formation_energy_eV_per_atom": -1.108, "structure_is_from": "the Materials Project"}, {"formula": "Lu3Pt", "space_group": "Pnma", "share_of_atoms": 0.333, "formation_energy_eV_per_atom": -0.773, "structure_is_from": "the Materials Project"}], "energy_above_that_mixture_meV_per_atom": -57}, "structure": {"cell": {"a": 6.954, "b": 4.663, "c": 8.55}, "sites": [["Lu", "4c", 0.0118, 0.25, 0.1687], ["Lu", "4c", 0.1445, 0.25, 0.5781], ["Pt", "4c", 0.2416, 0.25, 0.9035]], "relaxed_in": "r²SCAN", "before_relaxation": {"source": "a calculated one from the Materials Project", "space_group": "Pnma", "cell": {"a": 6.943, "b": 4.653, "c": 8.54}, "sites": [["Lu", "4c", 0.0109, 0.25, 0.1673], ["Lu", "4c", 0.1442, 0.25, 0.5786], ["Pt", "4c", 0.2415, 0.25, 0.9045]]}}, "notes_on_the_results": {"notes": ["The relaxed crystal is itself among the listed phases, one from the Materials Project, and the Materials Project or the COD lists a sample in its space group.", "No lower state came from starting with parallel or opposed spins."]}, "run_times": {"relaxation_and_ground_state": ["r²SCAN single point, 16 runs (12 atoms): from 24 s (120 k-points, light settings) to 1.8 min (120 k-points, spin-polarised, light settings) on 4 vCPUs (Intel Xeon), summing to 19 min.", "r²SCAN single point, 3 runs (12 atoms): from 7 s to 16 s (both of those: 120 k-points, spin-polarised, light settings) on 16 vCPUs, summing to 35 s.", "r²SCAN relaxation (12 atoms, 144 k-points, 5 steps): 9 s on 16 vCPUs (AMD EPYC).", "r²SCAN single point with band energies (12 atoms, 168 k-points, bands at 170 k-points): 13 s on 16 vCPUs (AMD EPYC).", "r²SCAN single point with density of states (12 atoms, 108 k-points, 864-point k-mesh for the density of states): 26 s on 16 vCPUs (Intel Xeon).", "r²SCAN+SOC single point with density of states (12 atoms, 108 k-points, 864-point k-mesh for the density of states): 57 s on 16 vCPUs (AMD EPYC).", "Together these used 1.9 vCPU-hours."]}}